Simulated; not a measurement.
{"formula": "Mg3Rh3Bi", "space_group": "R-3m", "property": "optical response and colour of a metal", "method": {"name": "r²SCAN", "program": "dft", "known_error": "In our tests on 21 metals, its reflectance near 633 nm missed the measured one by 4 percentage points in the median, but by 19 to 28 in copper, TiN and AuAl₂, and in an earlier test by 38 in VN."}, "notes": ["The spectrum is that of independent particles, without local fields or spin–orbit coupling. The free electrons' damping isn't calculated, but taken as 0.1 eV. The transitions between bands are smeared by 0.1 eV, and their lifetimes, which would smooth peaks and dips, are left out.", "A reflectance is a flat surface's at normal incidence, and the colour is that of its mirror reflection in daylight. They and ε are means over polarisations. The film is free-standing and has that mean ε, and the sunlight is AM1.5G. The sphere is far smaller than the wavelength, and a value for a range is a mean over photon energy.", "The lowest plasmon is taken as the first energy at which ε₁ rises through zero with an ε₂ under 2, or under 5 if that zero is sharp. The strongest peak of energy loss can lie far higher. Over 8 eV ε₁ often grazes zero, so the plasmon can be many eV wide, and another zero could have counted. Its energy hasn't been tested against measurement."], "values": {"unscreened_plasma_energy_of_free_electrons_eV": 3.54, "least_unscreened_plasma_energy_over_polarisations_eV": 3.46, "polarisation_of_plasmon_and_onset": "none, as they are those of the mean ε", "lowest_plasmon_eV": 12.21, "interband_onset_eV": null, "reflectance_percent": {"450 nm": 52, "550 nm": 61, "633 nm": 59, "650 nm": 58}, "permittivity_at_633_nm": {"ε1": -4.0, "ε2": 21}, "interband_ε2": {"0.5 eV": 34, "0.75 eV": 31, "1 eV": 35, "1.25 eV": 34, "1.5 eV": 24, "2 eV": 20, "3 eV": 7.2, "5 eV": 7.5}, "plasmonic_quality_−ε1/ε2_at_633_nm": 0.19, "colour_CIELAB": {"L*": 82, "a*": -4, "b*": 7, "C*": 8}, "sunlight_absorbed_by_an_opaque_piece_percent": 42, "daylight_through_a_10_nm_film_percent": 26, "width_of_hyperbolic_range_eV": 0.0, "absorption_of_a_small_sphere_in_water_um2_per_um3": {"400 to 700 nm": 23, "700 to 1350 nm": 4.9}, "mean_interband_ε2_from_800_to_2500_nm": 32}, "structure": {"cell": {"a": 8.907, "c": 5.408}, "sites": [["Mg", "9d", 0.5, 0, 0.5], ["Rh", "9e", 0.5, 0, 0], ["Bi", "3b", 0, 0, 0.5]], "relaxed_in": "r²SCAN", "starting_structure": "a calculated one from the Alexandria database"}, "ground_state": {"method": "r²SCAN", "program": "dft", "energy_above_hull_meV_per_atom": 41, "magnetic_order": "none"}, "notes_on_the_results": {"notes": ["The free electrons' plasma energy is 3.54 eV (3.6 across c and 3.5 along c). The mean ε₁ first rises through zero at 0.75 eV, but with an ε₂ of 34 that is too damped to count as a plasmon. The lowest zero that is sharp, or has little loss, is the plasmon at 12.21 eV.", "Up to 8 eV, the mean ε₂ of the transitions between bands has local peaks of 40 at 1.1 eV and 8.5 at 4.8 eV. It is already over 1 at 0.3 eV, the lowest energy that is looked at, so no onset is given. A clear window, in which it stays under 1 just above the plasmon, is looked for only where the plasmon lies under 5 eV.", "At 633 nm, by axis, ε is −7.5 + 21i across c and 3.0 + 20i along c. Depending on the polarisation, it reflects 62% across c and 52% along c, a contrast of 10 points.", "The absorption of a small sphere of it in water has no strong, clear peak between 0.5 and 5 eV, but rises to 68 μm² per μm³ by 5 eV. The sphere's plasmon needs ε₁ near −3.5 and a small ε₂.", "From 6.09 eV to 8 eV, the highest that is looked at, ε₁ is negative for one polarisation and positive for another, and that is the widest of several such stretches. But to count as hyperbolic it has to be larger in size than ε₂ in both, and no such range is 0.05 eV wide. Within that stretch it comes nearest at 7.16 eV, where ε is −0.64 + 4.0i across c and 0.85 + 3.3i along c."]}, "run_times": {"this_property": ["r²SCAN single point with independent-particle optics (7 atoms, 8×8×8 k-mesh, 101 bands, k·p interpolation between the k-points): 49 s on 4 vCPUs (AMD EPYC)."]}}